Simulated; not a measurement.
{"subject": "Diffusion of Ni along the Σ19 (116)[1-10] symmetric tilt boundary of Mo (bcc)", "series": ["Solutes and the host's own atoms diffusing along the Σ19 (116)[1-10] symmetric tilt boundary of Mo (bcc), in which the moving element changes", "Diffusion of Ni along grain boundaries of Mo (bcc), in which the boundary changes", "Diffusion of Ni along the Σ19 (116)[1-10] symmetric tilt boundary of metals, in which the host changes"], "method": "Plane-wave PAW r²SCAN, at a cutoff of 480 eV, with no spin–orbit coupling, zero-point energy, tunnelling or entropy. The periodic cell has 108 sites and one defect, 8.2 Å from its images. Its size is fixed, as are the atoms at its second boundary, 14.1 Å away. The perfect crystal's cell has 128 sites, and meshes that are about as dense. A learned potential proposed the defect's forms and the hops between them, some of several atoms at once, within about 4.5 Å of the boundary. An optimiser of ours then relaxed on r²SCAN's forces the forms that might be lowest, and the forms and saddles of the lowest routes, aiming at 0.03 eV/Å, on 6 k-points and with a Gaussian smearing of 0.25 eV. It passed by those of the host's hops that the potential, corrected by the case's DFT results, put about 0.3 eV or more under their route's top. Hops in which atoms pass from site to site in a ring round the cell were left out. Each relaxed hop was traced from end to end, in steps that move no atom by more than about 1 Å, so a short one may have no points but its ends and its top. No frequencies were calculated. Each energy is a single point on 32 k-points, with a search for lower electronic states, extrapolated from a smearing of 0.15 eV. There the program solves a few k-points and interpolates to the rest, and the search's trials take a coarser mesh. The other methods are such single points on r²SCAN's deciding structures, on 32 k-points, scaled to their own volume of Mo: PBEsol (360 eV, lengths × 0.9932) and RPBE (360 eV, lengths × 1.008). Lengths, charges and moments are r²SCAN's. A route is a chain of hops that carries Ni on without end, at least partly along the named direction, and its migration barrier is its highest point over that defect's lowest form. A guest and its vacancy or extra atom travel together, within about half the cell's width, so routes on which they part are left out. Each activation energy counts from the lowest state in its own cell, so where the boundary binds the mover it can have a higher one than the crystal and still carry more. An activation energy adds the cost of forming that defect from the lowest state of Ni in the same cell, with the host's atoms taken from or given to the perfect crystal.", "known_errors": "In random cases without a gap, a second search, twice as hard and on another potential, changed the easiest direction's value by 0.03 eV on average (2% of the mean value), and by over 0.1 eV in 4 of 32, and the other direction's by 0.02 eV on average (1% of the mean value), and by over 0.1 eV in 3 of 32. In tests, mostly of metals' grain boundaries, a new search in a cell of about twice the area changed the easiest direction's value by 0.15 eV on average (8% of the mean value), and by over 0.1 eV in 7 of 12, and the other direction's by 0.13 eV on average (6% of the mean value), and by over 0.1 eV in 3 of 11. One ordered boundary or interface at 0 K isn't a real one, which is more disordered and has many routes.", "lab_check": "This sort missed its lab check, of activation energies in metals. Differences between guests in one metal were off by 0.41 eV, or 148% of their measured size. Differences between metals' self-diffusion were off by 0.50 eV, or 54% of their measured size. Most guests' measurements are of the triple product, which includes segregation, and were compared with the route's top over the guest in the perfect crystal. The median of three of our higher-energy boundaries stood for a polycrystal. Each was taken in its easiest direction, though a real polycrystal needs the harder ones too.", "clean_boundary": {"method": "r²SCAN", "crystal": "bcc", "sigma": 19, "disorientation_deg": 26.53, "energy_J_m2": 2.155, "excess_volume_A": 0.3, "work_of_separation_J_m2": 4.65, "roomiest_hole_radius_A": 2.23, "roomiest_hole_radius_in_the_bulk_A": 1.76, "repeat_in_coincidence_cells": 1, "found_by": "A search of 2,052 trials on interatomic potentials, ranked by the learned PET-MAD, varied the grains' slide, the boundary's number of atoms and its repeat, at the crystal's composition. r²SCAN relaxed the lowest candidates, and this is the lowest of those that ended soundly, or the simplest that ties with it. Another form lies within 3% of its energy."}, "doubts": ["Some of these results are doubtful; see the notes after them."], "in_the_perfect_crystal": [{"defect": "Ni on a site", "searched": {"PET-MAD": {"starts": 5, "forms": 1}, "r²SCAN": {"forms": 1}}, "forms": [{"form": "A", "Ni": {"neighbours_A": {"Mo": [2.73, 2.73, 2.73, 2.74, 2.74, 2.74, 2.74, 2.74, 3.09, 3.09, 3.1, 3.1, 3.1, 3.1]}, "next_atom_beyond_those_A": 4.44, "Voronoi_volume_A3": 15.5, "from_the_nearest_Mo_site_A": 0.01, "Bader_charge_e": -0.45, "moment_muB": -0.0}, "over_the_lowest_form_eV": {"r²SCAN": 0.0}}], "lowest_form_over_the_lowest_state_of_Ni_here_eV": {"r²SCAN": 0.0, "PBEsol": 0.0, "RPBE": 0.0}}, {"defect": "Ni in place of Mo, with one Mo vacancy", "searched": {"PET-MAD": {"starts": 25, "forms": 6, "paths": 13}, "r²SCAN": {"forms": 5, "paths": 2}}, "forms": [{"form": "A", "Ni": {"neighbours_A": {"Mo": [2.71, 2.71, 2.72, 2.72, 2.73, 2.73, 2.73, 3.08, 3.08, 3.08, 3.1, 3.1, 3.1]}, "next_atom_beyond_those_A": 4.43, "Voronoi_volume_A3": 16.8, "from_the_nearest_Mo_site_A": 0.01, "Bader_charge_e": -0.47, "moment_muB": -0.0}, "emptiest_Mo_site_before_it_was_emptied": {"neighbours_A": {"Mo": [2.73, 2.73, 2.73, 2.73, 2.73, 2.73, 2.73, 2.73, 3.15, 3.15, 3.15, 3.15, 3.15, 3.15]}, "next_atom_beyond_those_A": 4.46, "Voronoi_volume_A3": 15.6}, "nearest_atom_to_that_site_now_A": 2.66, "Ni_to_that_A": 2.73, "over_the_lowest_form_eV": {"r²SCAN": 0.0}}, {"form": "B", "Ni": {"neighbours_A": {"Mo": [2.7, 2.71, 2.71, 2.71, 2.74, 2.74, 2.74, 2.74, 3.08, 3.09, 3.09, 3.09, 3.12]}, "next_atom_beyond_those_A": 4.41, "Voronoi_volume_A3": 15.7, "from_the_nearest_Mo_site_A": 0.01, "Bader_charge_e": -0.54, "moment_muB": -0.0}, "emptiest_Mo_site_before_it_was_emptied": {"neighbours_A": {"Mo": [2.73, 2.73, 2.73, 2.73, 2.73, 2.73, 2.73, 2.73, 3.15, 3.15, 3.15, 3.15, 3.15, 3.15]}, "next_atom_beyond_those_A": 4.46, "Voronoi_volume_A3": 15.6}, "nearest_atom_to_that_site_now_A": 2.7, "Ni_to_that_A": 3.14, "over_the_lowest_form_eV": {"r²SCAN": 0.31}}], "lowest_form_over_the_lowest_state_of_Ni_here_eV": {"r²SCAN": 2.83, "PBEsol": 2.77, "RPBE": 2.55}, "main_hops": [{"hop": 1, "between_forms": ["A", "A"], "atoms_that_move_A": [["Ni", 2.74]], "Ni_at_the_top": {"neighbours_A": {"Mo": [2.62, 2.62, 2.62, 2.62, 2.62, 2.62]}, "next_atom_beyond_those_A": 3.37, "Voronoi_volume_A3": 18.7, "Bader_charge_e": -0.35, "moment_muB": 0.17}, "top_over_its_two_ends_eV": {"r²SCAN": [0.74, 0.74]}, "top_over_the_lowest_form_eV": {"r²SCAN": 0.74}}, {"hop": 2, "between_forms": ["A", "B"], "atoms_that_move_A": [["Mo", 2.63]], "Mo_at_the_top": {"neighbours_A": {"Mo": [2.58, 2.59, 2.73, 2.73, 2.75], "Ni": [2.61]}, "next_atom_beyond_those_A": 3.11, "Voronoi_volume_A3": 19.0, "Bader_charge_e": 0.18, "moment_muB": 0.0}, "top_over_its_two_ends_eV": {"r²SCAN": [1.22, 0.91]}, "top_over_the_lowest_form_eV": {"r²SCAN": 1.22}}], "lowest_route_in_any_direction": {"hops_in_a_repeat": 5, "repeat_A": 2.74, "highest_hop": 2, "migration_barrier_eV": {"r²SCAN": 1.22, "PBEsol": 1.09, "RPBE": 1.08}}}, {"defect": "Ni as an interstitial, or on a site beside an interstitial Mo atom", "searched": {"PET-MAD": {"starts": 62, "forms": 6, "paths": 277}, "r²SCAN": {"forms": 1, "paths": 1, "further_tops_looked_at": 6}}, "forms": [{"form": "A", "Ni": {"neighbours_A": {"Mo": [2.18, 2.18, 2.18, 2.18]}, "next_atom_beyond_those_A": 2.81, "Voronoi_volume_A3": 12.2, "from_the_nearest_Mo_site_A": 1.75, "Bader_charge_e": -0.78, "moment_muB": 0.0}, "over_the_lowest_form_eV": {"r²SCAN": 0.0}}], "lowest_form_over_the_lowest_state_of_Ni_here_eV": {"r²SCAN": 4.49, "PBEsol": 4.59, "RPBE": 4.41}, "main_hops": [{"hop": 1, "between_forms": ["A", "A"], "atoms_that_move_A": [["Ni", 2.21]], "Ni_at_the_top": {"neighbours_A": {"Mo": [2.11, 2.17, 2.19, 2.45, 2.48]}, "next_atom_beyond_those_A": 3.02, "Voronoi_volume_A3": 12.6, "Bader_charge_e": -0.74, "moment_muB": 0.0}, "top_over_its_two_ends_eV": {"r²SCAN": [0.07, 0.07]}, "top_over_the_lowest_form_eV": {"r²SCAN": 0.07}}], "lowest_route_in_any_direction": {"hops_in_a_repeat": 2, "repeat_A": 3.15, "highest_hop": 1, "migration_barrier_eV": {"r²SCAN": 0.07, "PBEsol": 0.06, "RPBE": 0.05}}}], "at_the_boundary": [{"defect": "Ni on a site", "searched": {"PET-MAD": {"starts": 33, "forms": 18}, "r²SCAN": {"forms": 2}}, "forms": [{"form": "A", "Ni": {"height_A": 0.55, "neighbours_A": {"Mo": [2.47, 2.53, 2.58, 2.6, 2.6, 2.6, 2.6, 2.73, 2.76, 3.01, 3.01]}, "next_atom_beyond_those_A": 4.13, "Voronoi_volume_A3": 13.6, "from_the_nearest_Mo_site_A": 0.07, "Bader_charge_e": -0.76, "moment_muB": 0.0}, "over_the_lowest_form_eV": {"r²SCAN": 0.0}}], "lowest_form_over_the_lowest_state_of_Ni_here_eV": {"r²SCAN": 0.0, "PBEsol": 0.0, "RPBE": 0.0}}, {"defect": "Ni in place of Mo, with one Mo vacancy", "searched": {"PET-MAD": {"starts": 292, "forms": 273, "paths": 759}, "r²SCAN": {"forms": 37, "paths": 31, "further_tops_looked_at": 11}}, "forms": [{"form": "A", "Ni": {"height_A": 0.52, "neighbours_A": {"Mo": [2.49, 2.52, 2.6, 2.6, 2.61, 2.62, 2.62, 2.66, 2.7, 3.01, 3.01]}, "next_atom_beyond_those_A": 4.04, "Voronoi_volume_A3": 13.5, "from_the_nearest_Mo_site_A": 0.04, "Bader_charge_e": -0.72, "moment_muB": 0.0}, "emptiest_Mo_site_before_it_was_emptied": {"height_A": 0.49, "neighbours_A": {"Mo": [2.55, 2.56, 2.62, 2.63, 2.63, 2.65, 2.65, 2.83, 2.92, 3.11, 3.11]}, "next_atom_beyond_those_A": 4.13, "Voronoi_volume_A3": 14.7}, "nearest_atom_to_that_site_now_A": 2.36, "Ni_to_that_A": 4.46, "over_the_lowest_form_eV": {"r²SCAN": 0.0}}, {"form": "B", "Ni": {"height_A": 0.51, "neighbours_A": {"Mo": [2.43, 2.47, 2.53, 2.55, 2.59, 2.61, 2.62, 2.73, 2.98, 3.01]}, "next_atom_beyond_those_A": 3.77, "Voronoi_volume_A3": 14.1, "from_the_nearest_Mo_site_A": 0.04, "Bader_charge_e": -0.76, "moment_muB": 0.0}, "emptiest_Mo_site_before_it_was_emptied": {"height_A": 0.89, "neighbours_A": {"Mo": [2.59, 2.62, 2.63, 2.63, 2.64, 2.64, 2.76, 2.81, 2.97, 3.21, 3.21]}, "next_atom_beyond_those_A": 3.73, "Voronoi_volume_A3": 15.7}, "nearest_atom_to_that_site_now_A": 2.34, "Ni_to_that_A": 2.67, "over_the_lowest_form_eV": {"r²SCAN": 0.32}}, {"form": "C", "Ni": {"height_A": 0.97, "neighbours_A": {"Mo": [2.41, 2.46, 2.56, 2.58, 2.59, 2.6, 2.65, 2.76, 2.92, 3.08]}, "next_atom_beyond_those_A": 3.65, "Voronoi_volume_A3": 14.2, "from_the_nearest_Mo_site_A": 0.23, "Bader_charge_e": -0.75, "moment_muB": 0.0}, "emptiest_Mo_site_before_it_was_emptied": {"height_A": 0.49, "neighbours_A": {"Mo": [2.55, 2.56, 2.62, 2.63, 2.63, 2.65, 2.65, 2.83, 2.92, 3.11, 3.11]}, "next_atom_beyond_those_A": 4.13, "Voronoi_volume_A3": 14.7}, "nearest_atom_to_that_site_now_A": 2.3, "Ni_to_that_A": 2.63, "over_the_lowest_form_eV": {"r²SCAN": 0.36}}, {"form": "D", "Ni": {"height_A": 1.76, "neighbours_A": {"Mo": [2.44, 2.53, 2.54, 2.58, 2.58, 2.68, 2.68, 2.87]}, "next_atom_beyond_those_A": 3.22, "Voronoi_volume_A3": 15.0, "from_the_nearest_Mo_site_A": 1.06, "Bader_charge_e": -0.64, "moment_muB": 0.0}, "emptiest_Mo_site_before_it_was_emptied": {"height_A": 0.49, "neighbours_A": {"Mo": [2.55, 2.56, 2.62, 2.63, 2.63, 2.65, 2.65, 2.83, 2.92, 3.11, 3.11]}, "next_atom_beyond_those_A": 4.13, "Voronoi_volume_A3": 14.7}, "nearest_atom_to_that_site_now_A": 2.15, "Ni_to_that_A": 4.2, "host_atoms_well_off_their_sites": 2, "over_the_lowest_form_eV": {"r²SCAN": 1.0}}, {"form": "E", "Ni": {"height_A": 0.75, "neighbours_A": {"Mo": [2.29, 2.36, 2.48, 2.5, 2.52, 2.56]}, "next_atom_beyond_those_A": 3.02, "Voronoi_volume_A3": 14.6, "from_the_nearest_Mo_site_A": 1.52, "Bader_charge_e": -0.73, "moment_muB": 0.0}, "emptiest_Mo_site_before_it_was_emptied": {"height_A": 0.49, "neighbours_A": {"Mo": [2.55, 2.56, 2.62, 2.63, 2.63, 2.65, 2.65, 2.83, 2.92, 3.11, 3.11]}, "next_atom_beyond_those_A": 4.13, "Voronoi_volume_A3": 14.7}, "nearest_atom_to_that_site_now_A": 2.25, "Ni_to_that_A": 2.71, "host_atoms_well_off_their_sites": 1, "over_the_lowest_form_eV": {"r²SCAN": 1.77}}, {"form": "F", "Ni": {"height_A": 0.44, "neighbours_A": {"Mo": [2.46, 2.57, 2.57, 2.63, 2.64, 2.66, 2.7, 2.82, 2.95, 2.96]}, "next_atom_beyond_those_A": 4.02, "Voronoi_volume_A3": 15.9, "from_the_nearest_Mo_site_A": 0.14, "Bader_charge_e": -0.66, "moment_muB": 0.0}, "emptiest_Mo_site_before_it_was_emptied": {"height_A": 1.06, "neighbours_A": {"Mo": [2.56, 2.7, 2.73, 2.73, 2.78, 2.78, 2.92, 3.07, 3.07, 3.09, 3.21, 3.21, 3.24, 3.27]}, "next_atom_beyond_those_A": 4.38, "Voronoi_volume_A3": 16.5}, "nearest_atom_to_that_site_now_A": 2.43, "Ni_to_that_A": 2.43, "over_the_lowest_form_eV": {"r²SCAN": 1.97}}], "main_hops": [{"hop": 1, "between_forms": ["B", "C"], "atoms_that_move_A": [["Ni", 2.67]], "Ni_at_the_top": {"height_A": 0.25, "neighbours_A": {"Mo": [2.34, 2.35, 2.54, 2.59, 2.78, 2.82]}, "next_atom_beyond_those_A": 2.94, "Voronoi_volume_A3": 15.6, "Bader_charge_e": -0.6, "moment_muB": 0.0}, "top_over_its_two_ends_eV": {"r²SCAN": [0.81, 0.77]}, "top_over_the_lowest_form_eV": {"r²SCAN": 1.13}}, {"hop": 2, "between_forms": ["E", "D"], "atoms_that_move_A": [["Ni", 2.49], ["Mo", 1.75]], "Ni_at_the_top": {"height_A": 1.47, "neighbours_A": {"Mo": [2.24, 2.37, 2.48, 2.61, 2.66, 2.74, 2.81]}, "next_atom_beyond_those_A": 3.04, "Voronoi_volume_A3": 14.7, "Bader_charge_e": -0.62, "moment_muB": 0.0}, "top_over_its_two_ends_eV": {"r²SCAN": [0.59, 1.36]}, "top_over_the_lowest_form_eV": {"r²SCAN": 2.36}}, {"hop": 3, "between_forms": ["F", "A"], "atoms_that_move_A": [["Mo", 2.88], ["Mo", 2.54]], "Mo_at_the_top": {"height_A": 0.19, "neighbours_A": {"Mo": [2.67, 2.67, 2.69, 2.79, 2.79, 2.88, 2.91]}, "next_atom_beyond_those_A": 3.21, "Voronoi_volume_A3": 19.4, "Bader_charge_e": 0.11, "moment_muB": 0.0}, "top_over_its_two_ends_eV": {"r²SCAN": [0.4, 2.38]}, "top_over_the_lowest_form_eV": {"r²SCAN": 2.38}}], "lowest_route_along_[1-10]": {"hops_in_a_repeat": 6, "repeat_A": {"[1-10]": 4.46, "[33-1]": 0.0}, "highest_hop": 1, "migration_barrier_eV": {"r²SCAN": 1.13, "PBEsol": 1.05, "RPBE": 0.97}}, "lowest_route_along_[33-1]": {"hops_in_a_repeat": 19, "repeat_A": {"[1-10]": 0.0, "[33-1]": 6.87}, "highest_hop": 3, "migration_barrier_eV": {"r²SCAN": 2.38, "PBEsol": 2.34, "RPBE": 2.17}}}, {"defect": "Ni as an interstitial, or on a site beside an interstitial Mo atom", "searched": {"PET-MAD": {"starts": 228, "forms": 105, "paths": 804}, "r²SCAN": {"forms": 19, "paths": 8, "further_tops_looked_at": 16}}, "forms": [{"form": "A", "Ni": {"height_A": 0.53, "neighbours_A": {"Mo": [2.37, 2.46, 2.48, 2.56, 2.58, 2.59, 2.69]}, "next_atom_beyond_those_A": 3.19, "Voronoi_volume_A3": 15.0, "from_the_nearest_Mo_site_A": 1.51, "Bader_charge_e": -0.65, "moment_muB": 0.0}, "host_atoms_well_off_their_sites": 2, "over_the_lowest_form_eV": {"r²SCAN": 0.0}}, {"form": "B", "Ni": {"height_A": 3.65, "neighbours_A": {"Mo": [2.3, 2.37, 2.48, 2.5, 2.51, 2.55, 2.63, 2.97, 2.99]}, "next_atom_beyond_those_A": 3.71, "Voronoi_volume_A3": 13.7, "from_the_nearest_Mo_site_A": 1.03, "Bader_charge_e": -0.76, "moment_muB": 0.0}, "Mo_atom_farthest_off_a_site": {"height_A": 0.25, "neighbours_A": {"Mo": [2.55, 2.68, 2.71, 2.73, 2.73, 2.76, 2.76, 2.77, 3.12, 3.12, 3.14, 3.18, 3.18, 3.38]}, "next_atom_beyond_those_A": 4.29, "Voronoi_volume_A3": 15.5, "from_the_nearest_Mo_site_A": 1.55}, "Ni_to_that_A": 4.91, "host_atoms_well_off_their_sites": 9, "over_the_lowest_form_eV": {"r²SCAN": 0.36}}], "main_hops": [{"hop": 1, "between_forms": ["B", "B"], "atoms_that_move_A": [["Ni", 4.46]], "Ni_at_the_top": {"height_A": 4.29, "neighbours_A": {"Mo": [2.26, 2.26]}, "next_atom_beyond_those_A": 2.59, "Voronoi_volume_A3": 15.0, "Bader_charge_e": -0.63, "moment_muB": 0.0}, "top_over_its_two_ends_eV": {"r²SCAN": [0.62, 0.62]}, "top_over_the_lowest_form_eV": {"r²SCAN": 0.97}}], "lowest_route_along_[1-10]": {"highest_hop": 1, "migration_barrier_eV": {"r²SCAN": 0.97, "PBEsol": 1.04, "RPBE": 0.99}}, "lowest_route_along_[33-1]": "None was finished."}], "result": {"in the perfect crystal": {"carried_in_r²SCAN_by": "Ni in place of Mo, with one Mo vacancy", "activation_energy_eV": {"r²SCAN": 4.04, "PBEsol": 3.86, "RPBE": 3.63}}, "along [1-10]": {"carried_in_r²SCAN_by": "Ni as an interstitial, or on a site beside an interstitial Mo atom", "activation_energy_eV": {"r²SCAN": 1.08, "PBEsol": 1.11, "RPBE": 1.0}}, "along [33-1]": {"carried_in_r²SCAN_by": "Ni in place of Mo, with one Mo vacancy", "activation_energy_eV": {"r²SCAN": 3.19, "PBEsol": 3.15, "RPBE": 2.94}}, "segregation_energy_eV_negative_if_bound": {"r²SCAN": -1.76, "PBEsol": -1.71, "RPBE": -1.51}, "easiest_top_over_the_lowest_state_in_the_perfect_crystal_eV": {"r²SCAN": -0.68, "PBEsol": -0.6, "RPBE": -0.51}, "easiest_direction_less_the_perfect_crystal_eV": {"r²SCAN": -2.97, "PBEsol": -2.75, "RPBE": -2.63}, "agreement": "The methods agree on the sign. In r²SCAN, PBEsol and RPBE the activation energy is lower along the boundary. They span 0.34 eV, or 11% of the largest.", "with_the_segregation_energy_counted": {"about": "That difference plus the segregation energy is the change in the activation energy of the flux of Ni, while it's dilute and in equilibrium with the perfect crystal. A strongly bound one soon fills its sites, and then gains less.", "easiest_direction_less_the_perfect_crystal_eV": {"r²SCAN": -4.72, "PBEsol": -4.47, "RPBE": -4.14}, "agreement": "The methods agree on the sign. In r²SCAN, PBEsol and RPBE that flux has a lower activation energy along the boundary. They span 0.58 eV, or 12% of the largest."}, "log10_rates": {"about": "The common logarithm of (kT/h) exp(−E/kT), per second, with that activation energy as E. The prefactor is assumed, and entropies and correlation are left out, so it may be off by a few powers of ten.", "at_100_C": {"easiest direction": {"r²SCAN": -1.7, "PBEsol": -2.1, "RPBE": -0.6, "spread": 1.5}, "perfect crystal": {"r²SCAN": -41.7, "PBEsol": -39.2, "RPBE": -36.1, "spread": 5.6}}, "at_400_C": {"easiest direction": {"r²SCAN": 5.1, "PBEsol": 4.8, "RPBE": 5.7, "spread": 0.9}, "perfect crystal": {"r²SCAN": -17.1, "PBEsol": -15.8, "RPBE": -14.0, "spread": 3.1}}}}, "structures": {"of": "Ni as an interstitial, or on a site beside an interstitial Mo atom, at the boundary, relaxed in r²SCAN", "cell_A": [[4.4559, 6.867, 0.0], [-4.4559, 6.867, 0.0], [0.0, 0.0, 28.1964]], "boundary_at_z_A": 14.1, "symbols": "Mo Mo Mo Mo Mo Mo Mo Mo Mo Mo Mo Mo Mo Mo Mo Mo Mo Mo Mo Mo Mo Mo Mo Mo Mo Mo Mo Mo Mo Mo Mo Mo Mo Mo Mo Mo Mo Mo Mo Mo Mo Mo Mo Mo Mo Mo Mo Mo Mo Mo Mo Mo Mo Mo Mo Mo Mo Mo Mo Mo Mo Mo Mo Mo Mo Mo Mo Mo Mo Mo Mo Mo Mo Mo Mo Mo Mo Mo Mo Mo Mo Mo Mo Mo Mo Mo Mo Mo Mo Mo Mo Mo Mo Mo Mo Mo Mo Mo Mo Mo Mo Mo Mo Mo Mo Mo Mo Mo Ni", "lowest_form_A": [[1.11, 2.81, 0.49], [3.34, 4.98, 0.5], [1.11, 0.24, 1.03], [3.34, 2.45, 1.87], [3.34, 0.03, 26.59], [1.11, 4.84, 27.13], [3.34, 2.54, 27.31], [1.11, 9.68, 0.49], [3.34, 11.85, 0.5], [1.11, 7.11, 1.03], [3.34, 9.32, 1.87], [3.34, 6.89, 26.59], [1.11, 11.71, 27.13], [3.34, 9.41, 27.31], [1.11, 4.7, 2.19], [3.34, 6.81, 2.62], [1.11, 2.09, 3.31], [3.34, 4.31, 3.72], [1.11, 6.46, 4.22], [3.34, 1.75, 4.79], [1.11, 3.94, 5.26], [3.34, 6.11, 5.74], [1.11, 1.4, 6.3], [3.34, 3.58, 6.79], [1.11, 5.74, 7.29], [3.33, 1.04, 7.82], [1.11, 3.21, 8.32], [3.33, 5.39, 8.81], [1.11, 0.69, 9.34], [3.33, 2.86, 9.86], [1.1, 5.04, 10.32], [3.34, 0.33, 10.89], [1.1, 2.48, 11.39], [3.34, 4.72, 11.83], [1.04, 6.87, 12.39], [3.34, 2.11, 12.95], [1.06, 4.36, 13.24], [3.32, 4.05, 14.63], [1.13, 1.9, 14.66], [4.31, 6.53, 14.63], [1.08, 4.38, 16.04], [3.36, 2.11, 16.28], [1.2, 0.04, 16.87], [3.36, 4.76, 17.42], [1.12, 2.53, 17.88], [3.35, 0.39, 18.38], [1.12, 5.1, 18.94], [3.35, 2.92, 19.39], [1.12, 0.75, 19.92], [3.35, 5.45, 20.43], [1.12, 3.29, 20.94], [3.34, 1.11, 21.42], [1.12, 5.83, 21.99], [3.35, 3.65, 22.46], [1.12, 1.48, 22.97], [3.35, 6.18, 23.49], [1.12, 4.03, 24.01], [3.34, 1.82, 24.44], [1.12, 6.55, 25.06], [3.34, 4.42, 25.53], [1.12, 2.18, 25.94], [1.11, 11.57, 2.19], [3.34, 13.68, 2.63], [1.11, 8.95, 3.31], [3.34, 11.17, 3.72], [1.11, 13.33, 4.21], [3.34, 8.62, 4.79], [1.11, 10.8, 5.26], [3.34, 12.98, 5.74], [1.11, 8.26, 6.3], [3.34, 10.44, 6.79], [1.11, 12.61, 7.29], [3.34, 7.9, 7.82], [1.1, 10.08, 8.32], [3.33, 12.25, 8.82], [1.1, 7.55, 9.34], [3.34, 9.71, 9.85], [1.11, 11.89, 10.31], [3.33, 7.2, 10.88], [1.1, 9.34, 11.39], [3.33, 11.54, 11.8], [1.18, 13.72, 12.4], [3.34, 8.88, 12.96], [1.13, 11.18, 13.24], [3.34, 10.83, 14.64], [1.08, 8.77, 14.65], [3.24, 13.41, 14.23], [1.14, 11.23, 16.03], [3.35, 8.91, 16.3], [1.07, 6.92, 16.88], [3.35, 11.61, 17.44], [1.12, 9.39, 17.88], [3.35, 7.24, 18.36], [1.12, 11.96, 18.95], [3.35, 9.77, 19.4], [1.12, 7.62, 19.92], [3.35, 12.31, 20.43], [1.12, 10.15, 20.94], [3.35, 7.97, 21.42], [1.12, 12.69, 21.99], [3.35, 10.52, 22.46], [1.12, 8.35, 22.97], [3.34, 13.05, 23.49], [1.12, 10.89, 24.01], [3.34, 8.69, 24.44], [1.12, 13.42, 25.06], [3.34, 11.28, 25.53], [1.12, 9.04, 25.94], [1.95, 6.36, 14.62]], "top_of_the_easiest_route_A": [[1.11, 2.81, 0.49], [3.34, 4.98, 0.5], [1.11, 0.24, 1.03], [3.34, 2.45, 1.87], [3.34, 0.03, 26.59], [1.11, 4.84, 27.13], [3.34, 2.54, 27.31], [1.11, 9.68, 0.49], [3.34, 11.85, 0.5], [1.11, 7.11, 1.03], [3.34, 9.32, 1.87], [3.34, 6.89, 26.59], [1.11, 11.71, 27.13], [3.34, 9.41, 27.31], [1.14, 4.7, 2.2], [3.37, 6.8, 2.63], [1.14, 2.09, 3.3], [3.38, 4.29, 3.75], [1.15, 6.45, 4.22], [3.39, 1.76, 4.78], [1.18, 3.93, 5.29], [3.4, 6.08, 5.76], [1.18, 1.41, 6.24], [3.41, 3.58, 6.89], [1.15, 5.7, 7.33], [3.38, 1.09, 7.74], [1.13, 3.26, 8.46], [3.36, 5.34, 8.98], [1.09, 0.7, 9.11], [3.21, 0.71, 10.51], [1.0, 5.38, 10.57], [3.19, -1.13, 12.26], [0.93, 1.09, 11.91], [2.85, 3.33, 11.38], [0.94, 6.15, 13.81], [3.16, 1.47, 13.38], [0.87, 3.62, 12.83], [3.18, 3.99, 14.35], [0.95, 1.8, 14.88], [3.19, 6.51, 15.35], [0.96, 4.34, 15.86], [3.2, 2.18, 16.38], [0.98, 0.0, 16.88], [3.21, 4.72, 17.39], [0.99, 2.55, 17.9], [3.23, 0.38, 18.4], [1.0, 5.08, 18.91], [3.24, 2.92, 19.42], [1.02, 0.75, 19.93], [3.25, 5.45, 20.44], [1.03, 3.29, 20.95], [3.26, 1.11, 21.44], [1.04, 5.83, 21.98], [3.28, 3.66, 22.47], [1.06, 1.48, 22.97], [3.29, 6.18, 23.5], [1.07, 4.03, 24.01], [3.3, 1.82, 24.44], [1.08, 6.55, 25.06], [3.32, 4.42, 25.53], [1.1, 2.18, 25.94], [1.13, 11.57, 2.19], [3.36, 13.67, 2.63], [1.14, 8.95, 3.3], [3.38, 11.16, 3.73], [1.16, 13.32, 4.21], [3.4, 8.6, 4.75], [1.17, 10.81, 5.25], [3.4, 12.97, 5.76], [1.18, 8.28, 6.23], [3.47, 10.46, 6.77], [1.18, 12.58, 7.29], [3.41, 7.9, 7.68], [1.51, 10.16, 8.22], [3.34, 12.23, 9.04], [1.12, 7.55, 9.09], [3.25, 7.6, 10.48], [0.98, 12.23, 10.63], [3.17, 5.75, 12.3], [0.96, 8.0, 11.86], [3.2, 10.16, 11.15], [0.95, 12.99, 13.81], [3.16, 8.33, 13.36], [0.93, 10.48, 12.71], [3.16, 10.84, 14.31], [0.95, 8.69, 14.84], [3.19, 13.37, 15.34], [0.96, 11.2, 15.83], [3.2, 9.05, 16.38], [0.98, 6.88, 16.87], [3.21, 11.58, 17.38], [0.99, 9.42, 17.89], [3.22, 7.25, 18.4], [1.0, 11.95, 18.91], [3.24, 9.78, 19.42], [1.02, 7.61, 19.93], [3.25, 12.32, 20.43], [1.03, 10.16, 20.95], [3.27, 7.98, 21.44], [1.04, 12.7, 21.98], [3.28, 10.52, 22.47], [1.06, 8.35, 22.97], [3.29, 13.05, 23.5], [1.07, 10.9, 24.01], [3.3, 8.69, 24.44], [1.08, 13.42, 25.06], [3.32, 11.29, 25.53], [1.1, 9.04, 25.94], [4.42, 2.89, 9.81]]}, "notes_on_the_results": {"doubts": ["For Ni in place of Mo, with one Mo vacancy, at the boundary: in this narrow cell it can travel through its periodic image, by a closed row of displaced atoms or by leaving a part of itself behind, which is no lone defect's route. Such forms, and the hops whose proposed paths do so, were set aside. ", "The activation energy along [33-1] may be too high, as a route that might be lower wasn't finished."]}, "run_times": ["search for forms and paths on the learned potential PET-MAD, 45 runs (107 to 129 atoms): 2 to 3,895 s each on 8 vCPUs (AMD EPYC, AMD EPYC 9755, Intel Xeon).", "search for forms and paths on the learned potential PET-MAD, 5 runs (107 to 129 atoms): 2 to 6,254 s each on 16 vCPUs (AMD EPYC 9755).", "force constants on the learned potential PET-MAD, from which DFT's optimiser starts, 39 runs (107 to 109 atoms): 35 to 238 s each on 8 vCPUs (AMD EPYC 9755).", "r²SCAN relaxations of forms, paths and saddles in the DFT code, 50 runs (107 to 109 atoms): 15 to 741 s each on one H100.", "r²SCAN single point, with a search for lower electronic states, in the DFT code, 21 runs (107 to 129 atoms): 25 to 56 s each on one H100.", "PBEsol stresses of the perfect crystal, for its lattice, in the DFT code (1 atoms): 5 s on 16 vCPUs (AMD EPYC).", "PBEsol single point, with a search for lower electronic states, in the DFT code, 12 runs (107 to 129 atoms): 19 to 29 s each on one H100.", "RPBE stresses of the perfect crystal, for its lattice, in the DFT code (1 atoms): 4 s on 16 vCPUs (AMD EPYC).", "RPBE single point, with a search for lower electronic states, in the DFT code, 12 runs (107 to 129 atoms): 18 to 35 s each on one H100.", "PBEsol single point, with a search for lower electronic states, in the DFT code (108 atoms): 737 s on 8 vCPUs (AMD EPYC 9755).", "RPBE single point, with a search for lower electronic states, in the DFT code (108 atoms): 788 s on 8 vCPUs (AMD EPYC 9755).", "r²SCAN relaxations of forms, paths and saddles in the DFT code, 12 runs (127 to 129 atoms): 460 to 16,765 s each on 16 vCPUs (AMD EPYC, AMD EPYC 9755, Intel Xeon, Intel Xeon 6975P-C, Intel Xeon Platinum 8488C).", "r²SCAN relaxations of forms, paths and saddles in the DFT code, in which at least one calculation stopped for want of memory: 6,796 s on 16 vCPUs (Intel Xeon 6975P-C).", "r²SCAN relaxations of forms, paths and saddles in the DFT code (129 atoms): 4,226 s on 32 vCPUs (AMD EPYC 9755).", "r²SCAN single point, with a search for lower electronic states, in the DFT code (128 atoms): 445 s on 16 vCPUs (Intel Xeon).", "PBEsol single point, with a search for lower electronic states, in the DFT code (128 atoms): 26 s on one H200.", "RPBE single point, with a search for lower electronic states, in the DFT code (128 atoms): 15 s on one H200."]}